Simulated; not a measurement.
{"material": "amorphous HfO₂ on monolayer MoSe₂", "family": "amorphous insulators on monolayer channels", "design": {"channel": "MoSe2", "host": "Hf", "guest": null, "share": 0.3, "nitrogen": 0}, "what": "one periodic stack of amorphous HfO₂ and monolayer MoSe₂, with two interfaces", "formula": "Hf39Mo12H8O82Se24", "method": "A stack is periodic, with one perfect trigonal prismatic sheet of 12 formula units between the two faces of a film of the insulator. The film was melted and quenched alone by the learned potential PET-MAD, with every mass set to 25 u, and four hydrogens on each face, which extra anions balance (two H₂O in an oxide). Restraints kept it within 21 Å, the anions apart, and each hydrogen on an anion near its face. That potential, with D3's dispersion, laid the sheet on the film and set the stack's height. Then r²SCAN+rVV10 relaxed its atoms for up to about eight steps at Γ, and r²SCAN at one other k-point lined up the sheet and the film's middle by the potentials at their atoms. The insulator's edges are medians over 6 cells of the glass alone, which PET-MAD quenched and r²SCAN relaxed. They are from PBE0 with 1/ε∞ of exact exchange, in one snapshot of PET-MAD's zero-point and 300 K vibrations. The sheet is cut from the 2H crystal, as r²SCAN+rVV10 relaxes that. Its edges are the free sheet's in HSE06, each moved as spin–orbit coupling moves r²SCAN's. The code is our DFT code, but for the crystal, the spin–orbit shifts and the glass's ε∞, which are VASP's.", "check_against_measurements": {"summary": "This method failed its check, against 20 barriers for holes by photoemission on MoS₂ and WS₂ of one or more layers. A change of insulator was 1.31 eV off (root mean square), where 0.5 was allowed and predicting no change gives 1.28. The values were 1.0 eV off, and the worst, one each of TiO₂ and ZnO, 2.5 eV. Three changes of channel on silica were 0.95 eV off, against 0.57. Six conduction edges by internal photoemission were from 0.4 eV too low to 1.4 eV too high. These figures are from before hydrogen was tethered to the anions in the melt. The channel's gap, which the barrier for electrons subtracts, is unchecked, as are the density, the permittivity and the bonds.", "properties": {}}, "caveats": ["The barriers rest on the dipoles of the film's faces, which the potential and the assumed amount of hydrogen set, and the standard errors leave that out. The potential feels no long-range field, and nothing keeps a film unpolarised. So a stack's barriers are for the film's middle, between faces whose own can differ by 2 eV. An insulator that is grown on a sheet may meet it quite differently, and its screening of the sheet's gap isn't included.", "A stack has a gap if r²SCAN gives it over 0.3 eV at its one k-point. The others are averaged in, and the mean is unsound if they are the majority.", "By our own rule, a cell is partly crystallised if its cations' strongest Bragg peak is over half a perfect crystal's. Glassy ones have 0.15 to 0.4 of it, and some lie between.", "The hybrid's gaps of these glasses can miss those of real films by about 2 eV either way. Silica's is 9.9 eV against a measured 8.9 (Afanas'ev and Stesmans, 2000).", "The quick quench leaves defects in some films, such as molecules of water, or silicon with under four anions."], "this_stack": {"electron_barrier_ev": 1.969, "hole_barrier_ev": 2.464, "r2scan_gap_at_one_k_point_ev": 1.988}, "mean_of_all_stacks": {"electron_barrier_ev": 1.911, "hole_barrier_ev": 2.522, "percent_with_a_gap": 100.0}, "partly_crystallised": false, "strongest_bragg_peak_of_the_cations": 0.394, "closest_pair_across_without_hydrogen": {"atoms": "Se–O", "angstrom": 2.84}, "hydrogens_on_no_anion": 0, "quench_ps": 14.1, "structure_from_learned_potential": {"lattice_angstrom": [[11.46, 0.0, 0.0], [-5.73, 9.924, 0.0], [0.0, 0.0, 24.194]], "sites_fractional": [["Mo", 0.1913, 0.6609, 0.0716], ["Se", 0.8583, 0.3268, 0.0032], ["Se", 0.8593, 0.3278, 0.1403], ["Mo", 0.3587, 0.9932, 0.0718], ["Se", 0.0248, 0.6609, 0.0032], ["Se", 0.024, 0.6592, 0.1403], ["Mo", 0.1911, 0.1593, 0.071], ["Se", 0.8587, 0.8279, 0.0038], ["Se", 0.8573, 0.826, 0.1406], ["Mo", 0.3588, 0.4947, 0.0707], ["Se", 0.0243, 0.1597, 0.0031], ["Se", 0.027, 0.1615, 0.1405], ["Mo", 0.5255, 0.8274, 0.0721], ["Se", 0.1909, 0.494, 0.0029], ["Se", 0.1924, 0.4943, 0.1393], ["Mo", 0.5264, 0.3265, 0.0697], ["Se", 0.1916, 0.9921, 0.0038], ["Se", 0.1918, 0.994, 0.1401], ["Mo", 0.6914, 0.6604, 0.0715], ["Se", 0.3579, 0.3267, 0.002], ["Se", 0.3599, 0.3272, 0.1366], ["Mo", 0.8594, 0.9943, 0.0727], ["Se", 0.5258, 0.6615, 0.0031], ["Se", 0.5242, 0.6595, 0.14], ["Mo", 0.6925, 0.1607, 0.0722], ["Se", 0.3586, 0.8269, 0.0036], ["Se", 0.3579, 0.8268, 0.1403], ["Mo", 0.8584, 0.4937, 0.0715], ["Se", 0.5258, 0.1584, 0.0027], ["Se", 0.5253, 0.1607, 0.1394], ["Mo", 0.0244, 0.8264, 0.0722], ["Se", 0.6931, 0.4951, 0.0022], ["Se", 0.6906, 0.493, 0.139], ["Mo", 0.025, 0.3267, 0.0716], ["Se", 0.6938, 0.9953, 0.0051], ["Se", 0.6919, 0.994, 0.141], ["O", 0.5856, 0.3945, 0.648], ["O", 0.5004, 0.0852, 0.7061], ["O", 0.227, 0.3114, 0.5851], ["Hf", 0.1242, 0.6908, 0.6319], ["O", 0.9373, 0.3495, 0.7627], ["O", 0.5149, 0.1707, 0.4248], ["O", 0.1523, 0.878, 0.616], ["O", 0.9684, 0.1073, 0.5251], ["Hf", 0.8643, 0.4955, 0.4471], ["O", 0.1343, 0.0957, 0.4386], ["O", 0.7221, 0.5161, 0.479], ["O", 0.007, 0.8205, 0.7868], ["Hf", 0.7991, 0.0577, 0.5871], ["O", 0.038, 0.432, 0.2915], ["O", 0.431, 0.3802, 0.7849], ["Hf", 0.2703, 0.3892, 0.7517], ["Hf", 0.0113, 0.6474, 0.781], ["O", 0.2866, 0.0332, 0.7741], ["O", 0.2634, 0.849, 0.3818], ["O", 0.8718, 0.8, 0.5201], ["O", 0.6925, 0.7521, 0.81], ["Hf", 0.6264, 0.3491, 0.3156], ["Hf", 0.6047, 0.1258, 0.488], ["Hf", 0.4226, 0.4315, 0.6201], ["O", 0.0495, 0.7209, 0.2898], ["O", 0.627, 0.021, 0.4105], ["Hf", 0.3636, 0.2177, 0.4217], ["Hf", 0.2993, 0.2441, 0.2942], ["O", 0.3422, 0.3736, 0.4536], ["O", 0.4632, 0.3502, 0.3545], ["Hf", 0.1788, 0.2114, 0.5121], ["O", 0.2306, 0.7956, 0.7024], ["O", 0.842, 0.3076, 0.4788], ["O", 0.4561, 0.7932, 0.6835], ["Hf", 0.9998, 0.8807, 0.4537], ["O", 0.0319, 0.5648, 0.5015], ["O", 0.7431, 0.5949, 0.7398], ["Hf", 0.0013, 0.0633, 0.3511], ["Hf", 0.1108, 0.1574, 0.6442], ["O", 0.7054, 0.8567, 0.7067], ["Hf", 0.8435, 0.8147, 0.7441], ["O", 0.8228, 0.967, 0.316], ["O", 0.5956, 0.169, 0.3135], ["O", 0.1294, 0.0471, 0.5688], ["O", 0.7786, 0.4594, 0.2653], ["Hf", 0.6806, 0.8907, 0.3729], ["O", 0.9093, 0.7754, 0.6757], ["O", 0.2823, 0.7661, 0.5786], ["Hf", 0.1679, 0.7143, 0.443], ["O", 0.3946, 0.584, 0.7863], ["O", 0.2934, 0.5409, 0.3686], ["O", 0.1844, 0.68, 0.8057], ["O", 0.9742, 0.6984, 0.4291], ["O", 0.9196, 0.2615, 0.5982], ["O", 0.2878, 0.3058, 0.6825], ["Hf", 0.5985, 0.2221, 0.6369], ["O", 0.8606, 0.9663, 0.424], ["Hf", 0.5619, 0.5623, 0.7713], ["O", 0.5446, 0.6817, 0.4963], ["Hf", 0.2907, 0.9946, 0.6947], ["Hf", 0.7895, 0.5526, 0.6612], ["O", 0.4806, 0.2986, 0.251], ["Hf", 0.2911, 0.9917, 0.5519], ["O", 0.0486, 0.5359, 0.3924], ["O", 0.5177, 0.8765, 0.3272], ["O", 0.27, 0.3613, 0.2438], ["O", 0.8778, 0.5306, 0.8344], ["O", 0.9838, 0.5789, 0.7007], ["Hf", 0.4346, 0.7619, 0.5414], ["O", 0.936, 0.6441, 0.5996], ["O", 0.0126, 0.2237, 0.696], ["Hf", 0.5818, 0.7355, 0.6473], ["O", 0.4966, 0.861, 0.7865], ["O", 0.3476, 0.9475, 0.2809], ["O", 0.7271, 0.0535, 0.5099], ["Hf", 0.6628, 0.6149, 0.527], ["Hf", 0.4695, 0.0193, 0.3594], ["O", 0.1366, 0.2356, 0.7978], ["Hf", 0.9775, 0.3845, 0.6802], ["O", 0.9115, 0.9905, 0.6245], ["O", 0.7321, 0.0669, 0.7738], ["Hf", 0.9444, 0.5325, 0.3101], ["O", 0.1067, 0.0305, 0.8766], ["O", 0.3217, 0.6754, 0.469], ["O", 0.5829, 0.6965, 0.387], ["O", 0.3866, 0.1026, 0.621], ["O", 0.6235, 0.221, 0.557], ["Hf", 0.4164, 0.5726, 0.4292], ["O", 0.7872, 0.4395, 0.3704], ["O", 0.1945, 0.5057, 0.7163], ["Hf", 0.0156, 0.4035, 0.5386], ["Hf", 0.8919, 0.1502, 0.4596], ["O", 0.8509, 0.0788, 0.8598], ["O", 0.4441, 0.9572, 0.5154], ["Hf", 0.9362, 0.1821, 0.7805], ["O", 0.0908, 0.3318, 0.4821], ["O", 0.9496, 0.2103, 0.3816], ["O", 0.1747, 0.2608, 0.3469], ["O", 0.421, 0.6086, 0.5964], ["O", 0.5666, 0.8582, 0.9], ["O", 0.4996, 0.558, 0.6927], ["O", 0.0911, 0.5044, 0.6115], ["O", 0.6176, 0.8655, 0.5842], ["O", 0.132, 0.0547, 0.2845], ["O", 0.69, 0.0903, 0.6462], ["O", 0.9396, 0.0034, 0.769], ["O", 0.5094, 0.4433, 0.5499], ["Hf", 0.164, 0.9036, 0.3186], ["O", 0.1405, 0.0421, 0.6951], ["Hf", 0.3201, 0.6957, 0.7515], ["O", 0.3365, 0.1573, 0.5044], ["Hf", 0.9614, 0.8472, 0.5973], ["O", 0.0181, 0.8982, 0.3692], ["Hf", 0.1062, 0.4, 0.3602], ["Hf", 0.5934, 0.9785, 0.7142], ["O", 0.7071, 0.664, 0.61], ["O", 0.3169, 0.093, 0.3553], ["O", 0.1592, 0.8685, 0.4895], ["O", 0.793, 0.3705, 0.6608], ["Hf", 0.6626, 0.9055, 0.8308], ["Hf", 0.1272, 0.0372, 0.797], ["H", 0.505, 0.3417, 0.2153], ["H", 0.4582, 0.8096, 0.3014], ["H", 0.2005, 0.3849, 0.2452], ["H", 0.3957, 0.003, 0.2498], ["H", 0.4731, 0.8244, 0.908], ["H", 0.8508, 0.4367, 0.8365], ["H", 0.1341, 0.9993, 0.9082], ["H", 0.9095, 0.0703, 0.8863]]}, "structure_after_r2scan": {"lattice_angstrom": [[11.46, 0.0, 0.0], [-5.73, 9.924, 0.0], [0.0, 0.0, 24.194]], "sites_fractional": [["Mo", 0.2365, 0.6726, 0.0725], ["Se", 0.9067, 0.3407, 0.0021], ["Se", 0.9064, 0.3404, 0.1397], ["Mo", 0.4066, 0.0083, 0.0722], ["Se", 0.0725, 0.6741, 0.0029], ["Se", 0.0699, 0.6718, 0.1412], ["Mo", 0.2387, 0.1738, 0.0704], ["Se", 0.907, 0.8406, 0.0027], ["Se", 0.9046, 0.8392, 0.1404], ["Mo", 0.4067, 0.509, 0.0699], ["Se", 0.0716, 0.1737, 0.0021], ["Se", 0.0733, 0.174, 0.1398], ["Mo", 0.5733, 0.8402, 0.0718], ["Se", 0.2384, 0.5087, 0.0023], ["Se", 0.2399, 0.5068, 0.1396], ["Mo", 0.5748, 0.3403, 0.0686], ["Se", 0.2396, 0.0056, 0.0038], ["Se", 0.2392, 0.0087, 0.1406], ["Mo", 0.7389, 0.6735, 0.0707], ["Se", 0.4056, 0.3407, 0.0008], ["Se", 0.4091, 0.3425, 0.1355], ["Mo", 0.9067, 0.0071, 0.0715], ["Se", 0.5738, 0.6758, 0.0019], ["Se", 0.5724, 0.6726, 0.1399], ["Mo", 0.7409, 0.1733, 0.0707], ["Se", 0.4027, 0.8394, 0.0058], ["Se", 0.4059, 0.8404, 0.1409], ["Mo", 0.9057, 0.5071, 0.071], ["Se", 0.5731, 0.1708, 0.0015], ["Se", 0.5763, 0.1752, 0.1388], ["Mo", 0.072, 0.8394, 0.0722], ["Se", 0.7414, 0.5088, 0.001], ["Se", 0.7377, 0.5061, 0.1388], ["Mo", 0.073, 0.3404, 0.071], ["Se", 0.7399, 0.0056, 0.0029], ["Se", 0.7404, 0.0075, 0.1404], ["O", 0.5605, 0.3894, 0.6519], ["O", 0.4609, 0.0711, 0.7048], ["O", 0.2131, 0.2896, 0.5817], ["Hf", 0.1023, 0.682, 0.6294], ["O", 0.9031, 0.3463, 0.7668], ["O", 0.5112, 0.1521, 0.4252], ["O", 0.145, 0.873, 0.6066], ["O", 0.9906, 0.1866, 0.5106], ["Hf", 0.8555, 0.491, 0.4482], ["O", 0.1468, 0.1172, 0.4312], ["O", 0.7088, 0.4977, 0.4841], ["O", 0.976, 0.8207, 0.7902], ["Hf", 0.7603, 0.0566, 0.5958], ["O", 0.0392, 0.4306, 0.2895], ["O", 0.3942, 0.3704, 0.7847], ["Hf", 0.2324, 0.3787, 0.7542], ["Hf", 0.9801, 0.6479, 0.782], ["O", 0.2296, 0.0543, 0.757], ["O", 0.2589, 0.8348, 0.3782], ["O", 0.8538, 0.7853, 0.5225], ["O", 0.66, 0.7487, 0.8083], ["Hf", 0.6271, 0.3303, 0.3129], ["Hf", 0.5972, 0.1262, 0.4945], ["Hf", 0.4024, 0.4221, 0.6213], ["O", 0.036, 0.7135, 0.2907], ["O", 0.6525, 0.021, 0.4134], ["Hf", 0.3693, 0.2127, 0.4178], ["Hf", 0.3037, 0.2348, 0.2911], ["O", 0.3566, 0.3775, 0.4445], ["O", 0.4658, 0.3383, 0.3487], ["Hf", 0.1943, 0.2481, 0.4993], ["O", 0.2062, 0.7981, 0.6994], ["O", 0.8342, 0.2993, 0.478], ["O", 0.4285, 0.782, 0.687], ["Hf", 0.001, 0.8829, 0.4623], ["O", 0.026, 0.5493, 0.4991], ["O", 0.7183, 0.5961, 0.7405], ["Hf", 0.0166, 0.0657, 0.3544], ["Hf", 0.0703, 0.1778, 0.6398], ["O", 0.6856, 0.8634, 0.7037], ["Hf", 0.8153, 0.8145, 0.7444], ["O", 0.8318, 0.9596, 0.3218], ["O", 0.6019, 0.1514, 0.3166], ["O", 0.0905, 0.007, 0.5353], ["O", 0.7764, 0.4398, 0.2629], ["Hf", 0.6837, 0.8754, 0.3747], ["O", 0.8877, 0.7804, 0.6766], ["O", 0.2568, 0.7339, 0.5776], ["Hf", 0.1592, 0.7038, 0.4409], ["O", 0.3617, 0.5758, 0.7859], ["O", 0.296, 0.5507, 0.3667], ["O", 0.1539, 0.6821, 0.8053], ["O", 0.9617, 0.6919, 0.4354], ["O", 0.9287, 0.2461, 0.607], ["O", 0.2498, 0.3047, 0.6824], ["Hf", 0.5739, 0.2198, 0.642], ["O", 0.8621, 0.9573, 0.4296], ["Hf", 0.5297, 0.5527, 0.7727], ["O", 0.5331, 0.6762, 0.5007], ["Hf", 0.2544, 0.9932, 0.6837], ["Hf", 0.7693, 0.5552, 0.6623], ["O", 0.4755, 0.2576, 0.2493], ["Hf", 0.2756, 0.9995, 0.5442], ["O", 0.0401, 0.5299, 0.3892], ["O", 0.5109, 0.8551, 0.3358], ["O", 0.2928, 0.3561, 0.237], ["O", 0.8499, 0.5281, 0.8358], ["O", 0.9598, 0.579, 0.7024], ["Hf", 0.4167, 0.7569, 0.5419], ["O", 0.9166, 0.6478, 0.6015], ["O", 0.9952, 0.2291, 0.707], ["Hf", 0.5548, 0.7259, 0.6491], ["O", 0.4654, 0.8569, 0.7895], ["O", 0.3487, 0.9382, 0.2819], ["O", 0.7141, 0.0489, 0.5168], ["Hf", 0.65, 0.6047, 0.5289], ["Hf", 0.465, 0.0049, 0.3598], ["O", 0.1047, 0.2329, 0.807], ["Hf", 0.9516, 0.3836, 0.684], ["O", 0.8872, 0.9943, 0.6121], ["O", 0.7022, 0.0596, 0.7763], ["Hf", 0.9393, 0.5242, 0.3096], ["O", 0.1124, 0.0207, 0.8842], ["O", 0.3283, 0.6962, 0.4649], ["O", 0.5812, 0.6837, 0.3924], ["O", 0.3684, 0.109, 0.6158], ["O", 0.623, 0.2178, 0.564], ["Hf", 0.406, 0.5734, 0.4323], ["O", 0.7801, 0.4337, 0.3699], ["O", 0.1616, 0.504, 0.7173], ["Hf", 0.0169, 0.3874, 0.5344], ["Hf", 0.8519, 0.1252, 0.4519], ["O", 0.8187, 0.0715, 0.8637], ["O", 0.4351, 0.9598, 0.521], ["Hf", 0.9052, 0.1819, 0.7864], ["O", 0.1713, 0.4156, 0.4855], ["O", 0.9644, 0.2167, 0.3866], ["O", 0.1768, 0.2657, 0.3377], ["O", 0.4001, 0.5976, 0.5978], ["O", 0.5383, 0.8459, 0.9019], ["O", 0.4751, 0.5516, 0.6948], ["O", 0.0526, 0.4904, 0.6106], ["O", 0.5863, 0.8659, 0.591], ["O", 0.1329, 0.0472, 0.2867], ["O", 0.6751, 0.102, 0.6575], ["O", 0.9149, 0.0044, 0.7707], ["O", 0.4871, 0.4344, 0.5504], ["Hf", 0.1606, 0.893, 0.32], ["O", 0.1007, 0.0295, 0.658], ["Hf", 0.2891, 0.6907, 0.7525], ["O", 0.3417, 0.1701, 0.5012], ["Hf", 0.9563, 0.8591, 0.5983], ["O", 0.0329, 0.9016, 0.3758], ["Hf", 0.1118, 0.4031, 0.357], ["Hf", 0.559, 0.9688, 0.7178], ["O", 0.6753, 0.6494, 0.6127], ["O", 0.321, 0.0835, 0.3541], ["O", 0.1726, 0.8669, 0.4811], ["O", 0.7707, 0.3714, 0.6615], ["Hf", 0.6328, 0.8998, 0.8333], ["Hf", 0.0914, 0.0349, 0.8062], ["H", 0.496, 0.289, 0.2117], ["H", 0.4377, 0.7688, 0.3239], ["H", 0.2321, 0.3911, 0.2381], ["H", 0.3964, 0.9975, 0.2515], ["H", 0.4509, 0.828, 0.9141], ["H", 0.8219, 0.4337, 0.8354], ["H", 0.1689, 0.0131, 0.9117], ["H", 0.8596, 0.0777, 0.8993]]}, "definitions": "The barrier for holes is the channel's valence edge less the insulator's, and that for electrons is the insulator's conduction edge less the channel's. By our own rule, the glass's valence edge passes over one filled level for every 20 anions, which in oxides usually puts it 0.2 to 0.7 eV under the highest, and with nitrogen can put it further. Its conduction edge passes over up to as many empty levels that are spread over fewer than ten atoms.", "run_times": ["r²SCAN and HSE06 on the channel in our DFT code, 2 runs (3 to 12 atoms): 10 to 58 s each on 16 vCPUs (AMD EPYC).", "melt, quench and vibrations of the glass with PET-MAD, 6 runs (99 atoms): 858 to 1,550 s each on 4 vCPUs (AMD EPYC, Intel Xeon).", "r²SCAN relaxation of the glass in our DFT code, 6 runs (99 atoms): 121 to 575 s each on 16 vCPUs (AMD EPYC, Intel Xeon).", "levels of the glass in our DFT code, once with HSE06 and twice with dielectric-dependent PBE0, 6 runs (99 atoms): 457 to 883 s each on 16 vCPUs (AMD EPYC, Intel Xeon).", "melt and quench of the film with PET-MAD, 16 runs (129 atoms): 1,407 to 2,046 s each on 4 vCPUs (AMD EPYC, Intel Xeon).", "relaxation of the sheet on the film with PET-MAD and D3, 16 runs (165 atoms): 597 to 823 s each on 4 vCPUs (AMD EPYC).", "r²SCAN+rVV10 relaxation of the stack in our DFT code, 16 runs (165 atoms): 107 to 408 s each on 16 vCPUs (AMD EPYC, Intel Xeon)."]}